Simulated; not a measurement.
{"material": "amorphous Ti₆₃Nb₂₄La₁₃ oxide", "nominal_atomic_percent": {"La": 4.26, "Nb": 7.86, "O": 67.27, "Ti": 20.62}, "how_its_cells_were_made": "The learned potential PET-MAD-S 1.6 cooled 6 melts of about 99 atoms (starting temperature 2800 to 3600 K) at 61 to 79 K/ps, with its pressure corrected to DFT's, to 45% of their starting temperature, and then to 300 K in a few ps. VASP, in r²SCAN+rVV10 without spin, then relaxed each glass's atoms and volume at 0 K. Springs kept the hot anions from pairing. So fast a quench leaves more disorder than a real glass has, and the composition may really crystallise or unmix.", "cell": "Number 5 of 6. One cell's values scatter about the glass's.", "atoms_in_the_cell": {"La": 4, "Nb": 8, "O": 68, "Ti": 21}, "structure": {"method": "A learned potential's quench, last relaxed in r²SCAN+rVV10 by our DFT code.", "cubic_cell_side_angstrom": 10.767, "positions_angstrom": {"La": [[6.58, 3.21, 1.01], [7.07, 0.16, 7.95], [10.61, 9.14, 9.46], [4.89, 10.07, 4.26]], "Nb": [[9.36, 1.24, 0.33], [7.21, 3.97, 7.12], [4.25, 0.07, 0.23], [7.05, 9.85, 1.17], [9.57, 5.14, 0.79], [8.62, 8.86, 4.73], [7.37, 2.33, 4.55], [4.23, 2.66, 7.16]], "O": [[5.29, 4.46, 10.37], [4.37, 5.47, 4.55], [4.55, 8.06, 3.1], [10.52, 5.29, 9.96], [3.29, 9.76, 5.94], [3.96, 9.19, 8.46], [5.37, 10.23, 1.89], [7.75, 5.26, 10.73], [4.92, 7.36, 6.32], [10.6, 7.23, 8.04], [1.25, 10.0, 7.54], [0.35, 0.82, 10.28], [0.47, 3.04, 5.51], [3.34, 3.88, 2.56], [2.23, 9.02, 3.6], [6.9, 8.5, 8.2], [9.29, 10.66, 4.9], [10.32, 1.53, 7.3], [9.24, 9.86, 7.63], [6.94, 9.2, 5.59], [5.59, 3.08, 5.69], [3.13, 3.51, 5.63], [6.94, 5.77, 7.51], [4.49, 1.8, 0.92], [7.03, 6.95, 4.11], [2.47, 5.17, 10.29], [4.8, 0.78, 7.21], [3.68, 1.7, 3.92], [6.11, 2.86, 8.2], [6.59, 0.78, 4.1], [5.71, 5.76, 1.77], [2.79, 0.12, 1.7], [2.51, 1.57, 6.92], [7.74, 4.41, 5.2], [9.03, 2.32, 3.63], [9.57, 7.69, 3.45], [7.94, 9.36, 2.81], [3.59, 8.86, 0.36], [2.58, 6.61, 1.85], [4.88, 6.74, 9.69], [8.97, 3.94, 7.74], [1.96, 2.81, 0.69], [10.16, 0.27, 2.15], [6.78, 8.05, 0.55], [0.81, 5.16, 7.18], [8.6, 5.1, 2.56], [2.99, 0.56, 9.55], [6.07, 3.34, 3.28], [2.93, 6.41, 8.15], [0.99, 0.31, 5.05], [8.96, 9.74, 0.34], [8.48, 1.21, 9.53], [1.23, 2.03, 3.23], [0.81, 3.17, 8.85], [5.95, 10.56, 10.22], [9.54, 7.13, 0.84], [1.6, 7.66, 9.8], [7.79, 1.99, 6.33], [7.61, 1.0, 1.26], [10.27, 5.59, 4.95], [8.67, 7.29, 5.97], [0.47, 4.88, 1.77], [10.65, 8.67, 5.58], [9.26, 3.1, 0.68], [0.77, 8.78, 1.37], [1.97, 7.19, 5.78], [3.44, 3.08, 8.87], [4.51, 4.77, 7.34]], "Ti": [[0.05, 6.73, 6.22], [9.76, 8.58, 1.81], [4.42, 3.58, 4.12], [3.09, 10.58, 7.59], [1.9, 2.1, 5.12], [10.45, 10.69, 6.61], [1.04, 6.02, 8.88], [5.41, 6.57, 3.38], [6.83, 7.53, 6.82], [3.66, 6.17, 6.32], [6.26, 6.34, 0.14], [4.02, 4.91, 9.22], [3.43, 7.85, 9.47], [10.65, 3.36, 7.28], [2.49, 8.4, 1.86], [10.38, 1.07, 3.66], [8.59, 5.75, 4.22], [1.72, 9.03, 5.27], [2.19, 4.86, 1.36], [1.74, 2.04, 9.85], [2.8, 1.85, 2.19]]}}, "density": {"method": "The volume that VASP's r²SCAN+rVV10 gave after the learned potential's quench.", "known_error": "It was 4% from the measured density (root mean square) in 45 oxide glasses and dense films.", "g_per_cm3": 4.51}, "thermal_conductivity": {"method": "Calculated by the harmonic theory of Allen and Feldman, in r²SCAN+rVV10 without spin, by our plane-wave PAW DFT code. That relaxed the cell's atoms again at its volume, to 0.003 eV/Å, and found its force constants by perturbation theory, at 500 eV and Γ. They were interpolated to 4×4×4 wavevectors, with the long-ranged forces of the Born charges. A mode's diffusivity sums its couplings to the others by the heat flux, and we gave that sum's delta function a Gaussian's standard deviation of 1.1 meV, which is four spacings of the lower half of the modes. The modes have Bose–Einstein statistics, and the structure is frozen at every temperature. Anharmonicity, the long free paths of sound waves, any electrons' heat and a film's interfaces are left out.", "known_error": "It usually reads low, and it failed its check on films. For about 55 bulk oxide glasses at room temperature, it gave a median 0.8 of the measured value, and 0.65 to 1.1 for eight in ten. About a quarter of those were measured as diffusivities, which we multiplied by our own heat capacities. For 19 oxide and nitride films the median was 0.8 too, but that range was 0.5 to 1.6, and it predicted the changes between one laboratory's films no better than assuming none. In–Zn and In–Ga–Zn oxides read 0.45 to 0.75, and no oxide of Hf or Zr could be checked. Other temperatures are nearly unchecked, and the cold values can be much lower still, as Si₃N₄'s was at 100 K.", "at_300_k_w_per_m_k": 0.985, "along_x_y_and_z_at_300_k_w_per_m_k": [1.01, 1.02, 0.923], "by_temperature_w_per_m_k": {"100 K": 0.455, "150 K": 0.657, "200 K": 0.803, "250 K": 0.909, "300 K": 0.985, "400 K": 1.08, "500 K": 1.14, "600 K": 1.17}}, "dielectric_response": {"method": "Perturbation theory in r²SCAN+rVV10 by our DFT code, on a shifted 2×2×2 mesh, with the ions' part from the harmonic modes at Γ. One soft mode can dominate that part in a cell.", "known_error": "These weren't themselves checked against measurements. In 356 oxide cells both constants were a median 2% above those of a method in VASP, whose static constant erred by about 25% against measured oxides. That one was 1.6 to 1.8 times too high for five of nine films with much La or Zr, and only 0.4 to 0.6 of the four highest measured constants, those of Nb₂O₅, SrTa₂O₆, LaLuO₃ and a bismuth borate.", "electronic_dielectric_constant": 5.12, "static_dielectric_constant": 28.6, "mean_born_charges_e": {"La": 4.75, "Nb": 6.51, "O": -2.62, "Ti": 5.1}}, "run_times": ["r²SCAN+rVV10 relaxation, perturbation theory with a field and Allen–Feldman sums in our DFT code (101 atoms): 584 s on 16 vCPUs (AMD EPYC)."]}